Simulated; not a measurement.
{"formula": "HgCoNpO6", "space_group": "C2/c", "property": "relaxed structure and formation energy", "method": {"name": "r²SCAN+U (U = 2.3 eV on Co and 1 eV on Np)", "program": "dft", "known_error": "On 18 oxides and halides of Np and Pu in our tests, each left out of the fit of its elements' energies, it missed measured formation enthalpies by 0.04 eV per atom on average, but, partly against estimated enthalpies, it put some halides 0.05 to 0.27 too low."}, "notes": ["A learned potential took the relaxation's first steps, and DFT finished it. No distortion of lower symmetry was looked for, except any that an order of spins or orbitals brings, so the crystal may be unstable against one.", "The values with spin–orbit coupling rest on a further run, with no atom moved. All the others leave it out.", "The hull is built from a list of measured and predicted phases of these elements, in the same method. Most of those were relaxed by a learned potential and then loosely by DFT, which in a few left the potential's cell as it was.", "The energies of the metals with a U, and of O₂, F₂ and Cl₂, each have a shift that is fitted to measured formation enthalpies.", "A label such as O1 counts that element's sites, in the structure's order.", "Our list of phases has no other structure of this formula, so none was compared.", "Neptunium has no stable isotope, so this crystal is radioactive.", "The formation energy isn't corrected for spin–orbit coupling.", "In our tests on NpO₂ and PuO₂, the gap in r²SCAN+U was 0.9 to 1.4 eV too narrow (against the measured gaps in McCleskey et al., J. Appl. Phys. 113, 013515, 2013).", "With spin–orbit coupling a gap in r²SCAN+U is usually too narrow, so it needn't be nearer the real one than the gap without."], "caution": "Some of these results are doubtful; see the notes after them.", "values": {"formation_energy_eV_per_atom": -1.595, "energy_above_hull_meV_per_atom": 115, "band_gap_eV": 0.94, "gap_is_direct": true, "least_direct_gap_eV": 0.94, "density_g_per_cm3": 8.07, "volume_Å3_per_atom": 13.56, "magnetic_order": "none", "list_of_orders": [{"order": "no moments", "energy_meV_per_magnetic_atom": 0}, {"order": "parallel spins (2.9 μB on Co)", "energy_meV_per_magnetic_atom": 599}], "band_gap_with_spin_orbit_eV": 0.7, "least_direct_gap_with_spin_orbit_eV": 0.7, "dimensions_of_bonding": 3, "is_polar": false, "nearest_neighbours_Å": {"Co–O": 1.89, "Np–O": 1.95, "Hg–O": 2.03}, "neighbours": {"Hg": "6 O (2 at 2.03, 2 at 2.66 and 2 at 2.76 Å, the nearest two 180° apart)", "Co": "6 O (2 at 1.89, 2 at 1.92 and 2 at 1.93 Å) [CoO₆ octahedron, angles 81 to 96°]", "Np": "6 O (2 at 1.95, 2 at 1.96 and 2 at 2.16 Å) [NpO₆ octahedron, uneven bonds, angles 76 to 98°]", "O1": "1 Co at 1.92 Å, 1 Np at 1.95 Å and 1 Hg at 2.66 Å", "O2": "1 Co at 1.89 Å, 1 Hg at 2.03 Å and 1 Np at 2.16 Å", "O3": "1 Co at 1.93 Å, 1 Np at 1.96 Å and 1 Hg at 2.76 Å"}, "shortest_distances_of_other_pairs_Å": {"Co–Np": 2.95, "Hg–Co": 3.55, "Hg–Np": 3.81}, "lowest_mixture_of_other_formulas": [{"formula": "HgNpO4", "space_group": "P2_1/c", "share_of_atoms": 0.667, "formation_energy_eV_per_atom": -2.056, "structure_is_from": "Alexandria"}, {"formula": "Co3O4", "space_group": "Fd-3m", "share_of_atoms": 0.259, "formation_energy_eV_per_atom": -1.309, "structure_is_from": "the Materials Project"}, {"formula": "O2", "share_of_atoms": 0.074}], "energy_above_that_mixture_meV_per_atom": 115}, "structure": {"cell": {"a": 5.371, "b": 8.744, "c": 10.397, "beta": 91.94}, "sites": [["Hg", "4a", 0, 0, 0], ["Co", "4e", 0, 0.2771, 0.25], ["Np", "4e", 0, 0.6144, 0.25], ["O", "8f", 0.116, 0.4434, 0.1478], ["O", "8f", 0.1513, 0.133, 0.1421], ["O", "8f", 0.186, 0.2333, 0.6544]], "relaxed_in": "r²SCAN+U (U = 2.3 eV on Co and 1 eV on Np)", "before_relaxation": {"source": "a calculated one from the Alexandria database", "space_group": "P-31c", "cell": {"a": 5.208, "c": 10.142}, "sites": [["Hg", "2b", 0, 0, 0], ["Co", "2c", "1/3", "2/3", 0.25], ["Np", "2d", "2/3", "1/3", 0.25], ["O", "12i", 0.015, 0.3707, 0.144]]}}, "notes_on_the_results": {"notes": ["The crystal's relaxation moved far from the starting structure.", "The crystal's relaxation began in space group P-31c with 18 atoms in the primitive cell, and didn't keep that symmetry.", "Through its 6 O, Hg shares corners with 6 Co and 6 Np. Through its 6 O, Co shares edges with 3 Np, and corners with 6 Hg. Through its 6 O, Np shares edges with 3 Co, and corners with 6 Hg.", "The formation energy is relative to solid Hg, Co's fitted energy, Np's fitted energy and O₂'s fitted energy.", "This is the lowest state found from seven collinear starts. The list's distances and energies, per Co, are from rougher runs with fewer k-points, on the structure relaxed from parallel spins. With the two compared states relaxed and with the full k-points, this state lies 151 meV per Co below parallel spins. Of the final runs with clear moments, the lowest is antiferromagnetic, with moments of up to 2.9 μB, and lies 90 meV per Co above the ground state.", "Occupations of the d and f shells' natural orbitals, out of 1 for each spin, with U = 2.3 eV on Co and 1 eV on Np: Co, 0.99 × 2, 0.98, 0.35, 0.33 in both spins; Np, 0.46, 0.45, 0.27, 0.21, 0.19, 0.18, 0.04 in both spins.", "The band gap is direct, at Γ.", "Spin–orbit coupling changes the gap by at most a third, and on average narrows the direct gaps by under a third of the least one, so the bands are taken not to be inverted by it."]}, "run_times": {"relaxation_and_ground_state": ["The learned potential PET-OMat, first guess at the structure, which DFT may not use (18 atoms): 6 s on 4 vCPUs (Intel Xeon).", "r²SCAN+U single point, 16 runs (18 atoms): from 19 s (108 k-points, light settings) to 12 min (48 k-points, spin-polarised) on 4 vCPUs (Intel Xeon), summing to 58 min.", "r²SCAN+U single point, 36 runs: from 19 s (18 atoms, 144 k-points, spin-polarised, light settings) to 8.4 min (36 atoms, 96 k-points, spin-polarised) on 16 vCPUs, summing to 64 min.", "r²SCAN+U search for the lowest filling of the orbitals, 2 runs (18 atoms, 12 k-points, spin-polarised, light settings): 7.4 to 22 min each on 4 vCPUs (Intel Xeon).", "r²SCAN+U relaxation, 15 runs: from 25 s (18 atoms, 48 k-points, spin-polarised, 2 steps) to 25 min (36 atoms, 48 k-points, spin-polarised, 22 steps) on 16 vCPUs, summing to 69 min.", "r²SCAN+U relaxation, stopped by an error, 2 runs (36 atoms, 45 k-points, spin-polarised, 30 steps): 24 to 25 min each on 16 vCPUs (Intel Xeon).", "r²SCAN+U relaxation, unconverged, 2 runs (18 atoms, 48 k-points, spin-polarised, 30 steps): 7.7 to 14 min each on 16 vCPUs (Intel Xeon).", "r²SCAN+U single point with band energies, 2 runs (18 atoms, 180 k-points): 14 s (bands at 5 k-points) and 42 s (bands at 145 k-points) on 16 vCPUs.", "r²SCAN+U+SOC single point with band energies, 2 runs (18 atoms, 60 k-points): 1.9 min (bands at 9 k-points) and 8.8 min (with a search for the band edges over many further k-points) on 16 vCPUs (Intel Xeon).", "Together these used 63 vCPU-hours."]}}